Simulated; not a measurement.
{"formula": "ZnMnF4", "space_group": "P2_1/c", "property": "dielectric response", "method": {"name": "r²SCAN+U (U = 1.7 eV on Mn) finite displacements for the vibrations and the Born charges, by forces and Berry phases, and HSE06 perturbation theory for the electronic permittivity, at 0 K, in its magnetic order", "program": "dft", "known_error": "In our tests of this method on magnetic insulators in which HSE06 gave a value, most of them with a U, the electronic permittivity was typically 5% from the measured one (12 crystals, whose mean errors reached 10%), and the static one typically 7% (15, many measured at room temperature, whose mean errors reached 21%)."}, "notes": ["Perturbation theory here doesn't take r²SCAN with spin, so the electronic permittivity is HSE06's, on the same structure.", "The indices and the reflectance, at normal incidence, hold well below the gap and above the vibrations, and the polarisability is by Clausius and Mossotti's relation. A single permittivity is a mean over directions, and the single index and the reflectance follow from the mean electronic permittivity. The principal indices are listed lowest first, and the birefringence is their spread.", "Tensors have x along a and y in the plane of a and b, and a Born tensor is that of the atom at its site's listed position, with a row for each direction of the field. An element's sites are numbered in the structure's order.", "The listed frequencies are harmonic, at Γ and transverse, with each degenerate set given once. Stability away from Γ wasn't calculated.", "The remaining notes are on the crystal's structure and ground state.", "In our tests on five chlorides and bromides, the gap in r²SCAN with a U was up to 1.5 eV too narrow. We have tested no fluoride, whose gap may be several eV too narrow.", "r²SCAN+U can choose the wrong magnetic order, or give one to a crystal that really has none."], "structure": {"cell": {"a": 5.746, "b": 4.818, "c": 5.751, "beta": 111.73}, "sites": [["Zn", "2a", 0, 0, 0], ["Mn", "2d", 0.5, 0, 0.5], ["F", "4e", 0.1423, 0.2031, 0.3387], ["F", "4e", 0.3416, 0.6808, 0.6387]], "relaxed_in": "r²SCAN+U (U = 1.7 eV on Mn)", "starting_structure": "a calculated one from the Alexandria database"}, "values": {"static_permittivity": 7.59, "electronic_permittivity": 2.29, "ionic_permittivity": 5.3, "refractive_index": 1.51, "principal_refractive_indices": [1.503, 1.505, 1.534], "birefringence": 0.031, "reflectance_below_the_gap": 0.042, "electronic_polarisability_Å3_per_formula_unit": 5.32, "static_permittivity_tensor": [[7.63, 0, -0.76], [0, 8.07, 0], [-0.76, 0, 7.07]], "electronic_permittivity_tensor": [[2.29, 0, 0.04], [0, 2.27, 0], [0.04, 0, 2.33]], "born_charges_e": [{"site": "Zn", "mean": 2.29, "tensor": [[2.29, 0.12, 0.07], [0.11, 2.23, -0.08], [0.08, -0.08, 2.36]]}, {"site": "Mn", "mean": 2.35, "tensor": [[2.33, 0.16, 0.14], [0.14, 2.29, -0.09], [0.14, -0.1, 2.43]]}, {"site": "F1", "mean": -1.16, "tensor": [[-1.15, 0.33, -0.05], [0.33, -1.13, -0.24], [-0.05, -0.23, -1.2]]}, {"site": "F2", "mean": -1.16, "tensor": [[-1.16, -0.35, -0.06], [-0.35, -1.13, 0.22], [-0.06, 0.23, -1.19]]}], "infrared_active_frequencies_cm-1": [93, 93, 116, 140, 140, 147, 150, 164, 165, 246, 249, 280, 285, 294, 325, 334, 348, 369, 372, 435, 435], "permittivity_that_each_adds": [0.04, 0.01, 0.0, 0.01, 0.01, 0.63, 0.67, 0.7, 0.8, 0.04, 0.03, 0.73, 0.0, 0.52, 0.01, 0.15, 0.01, 0.46, 0.43, 0.02, 0.02], "other_optical_frequencies_cm-1": [56, 158, 159, 236, 243, 243, 262, 269, 340, 408, 414, 498], "highest_polar_longitudinal_frequency_cm-1": 506}, "ground_state": {"method": "r²SCAN+U", "program": "dft", "energy_above_hull_meV_per_atom": 3, "magnetic_order": "antiferromagnetic"}, "notes_on_the_results": {"notes": ["Of the 5.30 that the ions add to the mean permittivity, 0.80 comes from the vibration at 165 cm⁻¹ (kinetic energy 72% F and 27% Zn), 0.73 from that at 280 cm⁻¹ (48% F and 48% Mn) and 0.70 from that at 164 cm⁻¹ (75% F and 22% Zn). The lowest vibration that adds 0.1 or more is at 147 cm⁻¹ (80% F and 17% Mn), and adds 0.63. The polar vibrations' mean frequency, weighted by what each adds and taken over inverse squares, is 194 cm⁻¹.", "The lowest optical vibration's kinetic energy is 100% F, and the highest one's 100% F.", "The structure's symmetry forbids piezoelectricity.", "For comparison, the crystal was relaxed again and calculated wholly in PBEsol, with a U of 3.9 eV on Mn. Its volume there is 0.6% larger. Its gap on the k-mesh is then 3.08 eV. That gives a mean electronic permittivity of 2.55 and a static one of 8.22, with the lowest vibration at 59 cm⁻¹. That relaxation, and any run in PBEsol with phonons or Berry phases, count in this record's times, but not in its values."]}, "run_times": {"this_property": ["r²SCAN+U finite-difference Γ-point phonons with their ground state (24 atoms, 36 k-points, spin-polarised): 2.8 min on 16 vCPUs (AMD EPYC).", "r²SCAN+U single point with Berry-phase polarisation, 19 runs (24 atoms, 60 k-points, spin-polarised): 10 to 27 s each on 16 vCPUs (AMD EPYC), summing to 7.1 min.", "HSE06 single point (24 atoms, 8 k-points, spin-polarised): 26 s on 16 vCPUs (AMD EPYC).", "HSE06 DFPT permittivity and Born charges with their ground state (24 atoms, 8 k-points, further k-points of its own for the field's response, spin-polarised): 5.6 min on 16 vCPUs (AMD EPYC).", "PBEsol+U single point (24 atoms, 36 k-points, spin-polarised): 15 s on 4 vCPUs (AMD EPYC).", "PBEsol+U single point (24 atoms, 144 k-points, spin-polarised): 11 s on 16 vCPUs (AMD EPYC).", "PBEsol+U relaxation (24 atoms, 36 k-points, spin-polarised, 5 steps): 10 s on 16 vCPUs (AMD EPYC).", "PBEsol+U single point with band energies, 2 runs (24 atoms, 144 k-points, spin-polarised): 13 s (bands at 20 k-points) and 27 s (bands at 92 k-points) on 16 vCPUs (AMD EPYC).", "PBEsol+U DFPT Γ-point phonons, permittivity and Born charges with their ground state (24 atoms, 36 k-points, further k-points of its own for the field's response, spin-polarised): 90 s on 16 vCPUs (AMD EPYC).", "Together these used 4.9 vCPU-hours."]}}